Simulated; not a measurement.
{"formula": "Sr2Ag2TeSeF2", "space_group": "P4mm", "property": "lattice thermal conductivity", "of": {"temperature_K": 300}, "method": {"name": "the phonons' Boltzmann equation with three-phonon, four-phonon and isotope scattering, and wave-like tunnelling between branches, on forces from r²SCAN", "program": "The DFT code, phono3py 4.13 and FourPhonon 1.3, with our own scripts for the force constants", "known_error": "In our tests near 300 K, some in PBEsol, crystals that were too anharmonic for this method or had imaginary modes came out at 0.3 to 4 times the measured value."}, "notes": ["Te and Se are ordered here on sites with like surroundings, over which a real sample may mix them at random. The conductivity is the ordered model's. Scattering by disorder is left out, so the disordered alloy's may be several times lower, above all where it mixes unlike masses.", "An element's sites are numbered in the order in which the structure lists them.", "Wavevectors q are in the reciprocal axes of the conventional cell.", "The values leave out spin–orbit coupling.", "The remaining notes are on the crystal's structure and ground state.", "r²SCAN puts Cu's and Ag's filled d levels too high, so such a compound's gap is typically 0.6 to 1.1 eV too narrow, and can close.", "With spin–orbit coupling a gap in r²SCAN is usually too narrow, so it needn't be nearer the real one than the gap without."], "caution": "Some of these results are doubtful; see the notes after them.", "values": {"conductivity_W_per_m_K": null}, "structure": {"cell": {"a": 4.245, "c": 9.521}, "sites": [["Ag", "2c", 0.5, 0, 0], ["Sr", "1a", 0, 0, 0.3356], ["Sr", "1b", 0.5, 0.5, 0.6172], ["Te", "1a", 0, 0, 0.794], ["Se", "1b", 0.5, 0.5, 0.1902], ["F", "2c", 0.5, 0, 0.4791]], "relaxed_in": "r²SCAN", "starting_structure": "a calculated one from the Open Quantum Materials Database"}, "ground_state": {"method": "r²SCAN", "program": "dft", "energy_above_hull_meV_per_atom": 17, "magnetic_order": "none"}, "notes_on_the_results": {"notes": ["The conductivity isn't settled, since at 300 K the calculated widths of its phonons are on average 8.1% of their frequencies, and we trust this perturbation theory only up to 8%. The fitted force constants give no imaginary phonon.", "The solution itself came to 0.84 W/(m K), as a mean over directions. That and the figures below may be far off, and count as no values. In our tests, crystals that were too anharmonic mostly came out at 0.4 to 0.9 times their measured conductivities, but CuI at 4 times. The force constants were fitted to the forces in 140 randomly displaced supercells, with Born charges found by perturbation theory with r²SCAN.", "By direction, the solution came to 0.97 W/(m K) in the plane of a and b, and 0.56 along c.", "The heat capacity is 1.85 MJ/(m³ K). In displacements as large as classical thermal motion's, the cubic forces are 24% of the harmonic ones. The strongest bonds set that figure, which says little of a loosely held atom. Over all the modes, most of which carry little heat, the phonons' widths are on average 8.1% of their frequencies. Four-phonon collisions make 21% of the scattering of those that carry the heat.", "Half of the heat is carried by phonons below 48 cm⁻¹, and nine tenths below 251, in a spectrum that reaches 352. Half is carried by free paths of over 3.5 nm, in modes that hold 2.1% of the heat capacity. Half is carried by phonons that are faster than 1.7 km/s, and half by those that live longer than 1.9 ps. These medians follow whichever modes still carry the heat, so more scattering can raise them.", "By frequency, in steps of 50 cm⁻¹ from zero, the shares of the heat are 51, 17, 9, 3, 10 and 7%, with 4% above 300. By branch, counted from the lowest at each wavevector, the first 6 carry 15, 15, 21, 1, 2 and 0%, and the other 18 together 46%.", "These are the 8 modes with the largest shares of the heat on this mesh of 1,183 wavevectors, each with its number of equivalent wavevectors, its frequency, speed and lifetime, and their joint share: branch 3 at q = (0, 0, 1/7), ×2, 17 cm⁻¹, 3.3 km/s, 71 ps, 7.2%; branch 3 at q = (1/13, 0, 0), ×4, 24 cm⁻¹, 3.6 km/s, 16 ps, 5.0%; branch 1 at q = (1/13, 0, 1/7), ×8, 14 cm⁻¹, 1.8 km/s, 34 ps, 4.1%; branch 3 at q = (1/13, 0, 1/7), ×8, 30 cm⁻¹, 3.2 km/s, 6.3 ps, 2.5%; branch 2 at q = (1/13, 0, 0), ×4, 13 cm⁻¹, 2.2 km/s, 16 ps, 1.8%; branch 24 at q = (1/13, 0, 1/7), ×8, 309 cm⁻¹, 8.7 km/s, 0.82 ps, 1.4%; branch 1 at q = (1/13, 1/13, 1/7), ×8, 18 cm⁻¹, 1.9 km/s, 11 ps, 1.4%; branch 3 at q = (1/13, 1/13, 0), ×4, 31 cm⁻¹, 3.1 km/s, 6.3 ps, 1.2%. The modes nearest Γ also stand for the longer waves that the mesh misses, so their shares, and those of the lowest frequencies, depend on the mesh. The four-phonon rates are sampled at random, so the lifetime and share of a mode that is scattered mostly that way can be far off.", "It would be 26% higher without four-phonon scattering, the same with one isotope of each element, and 1% lower by relaxation times, which treat every collision as resisting the flow. Tunnelling between modes gives 20% of it, or 0.16 W/(m K), which is left out of the shares of the heat above. Our own correction for the longest sound waves, which phono3py's mesh samples poorly, gives 8% of the conductivity. In grains of 100 nm, whose walls scatter every phonon, it is 0.74 W/(m K), or 88% as much. That includes 0.16 W/(m K) of tunnelling, which was calculated again with the walls' scattering added to the modes' widths. Of the heat in those grains, tunnelling aside, half is carried below 81 cm⁻¹ and nine tenths below 265, and the lowest three branches carry 44%. With tunnelling, the conductivity within such a grain is 0.90 W/(m K) along a, 0.90 along b and 0.41 along c. Tunnelling isn't calculated again for the mean values without four-phonon scattering and with one isotope of each element, but is held at 0.16 W/(m K).", "By the fitted force constants, the lowest optical mode at Γ is 47 cm⁻¹, moving the atoms mostly perpendicular to c, with 63% of its kinetic energy on Ag and 26% on Sr (13% on Sr2 and 13% on Sr1); and the lowest mode of the waves that double the cell, at Z, is 30 cm⁻¹, moving the atoms mostly perpendicular to c, with 81% of its kinetic energy on Ag and 13% on Te. Under 40 cm⁻¹ the fit can be off by tens of cm⁻¹, and can hide a weak instability. A mode can be low because its atoms are heavy, so these shares needn't show which atom is held most loosely.", "At 300 K its phonons are strongly damped. Heat then also shifts their frequencies, which is left out, and can change the value by a third or more.", "A separate calculation of its harmonic spectrum, by frozen waves, found no imaginary mode at its own wavevectors."]}, "run_times": {"this_property": ["Drawing of randomly displaced supercells: 1 s on 4 vCPUs (AMD EPYC).", "r²SCAN single point, 68 runs: from 7 s (40 atoms, 2×2×2 k-mesh) to 27 s (40 atoms, 3×3×3 k-mesh) on 16 vCPUs (AMD EPYC), summing to 13 min.", "r²SCAN single point, 76 runs: from 14 s (24 atoms, 12 k-points) to 37 s (32 atoms, 12 k-points) on 4 vCPUs (AMD EPYC), summing to 29 min.", "r²SCAN DFPT permittivity and Born charges with their ground state (8 atoms, 100 k-points, further k-points of its own for the field's response): 83 s on 4 vCPUs (AMD EPYC).", "phono3py and FourPhonon, phonon Boltzmann transport with three-phonon scattering and randomly sampled four-phonon processes, after a fit of force constants to given forces (8 atoms, 1,183 three-phonon q-points): 2.8 min on 16 vCPUs (AMD EPYC).", "Together these used 6.3 vCPU-hours."]}}